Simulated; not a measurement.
{"formula": "Y8CoIr2", "space_group": "C2/m", "property": "orbital make-up of the electronic states", "method": {"name": "r²SCAN, with Löwdin's projections of the states", "program": "our DFT code", "known_error": "In our tests on 61 crystals, our DFT code and VASP agreed within 0.05 eV on a centre and 1 point on a share nine times in ten, but another choice of orbitals often changes a share by 10 to 60% of itself, and typically moves a centre by 0.1 eV, or by 0.3 for an early metal's d and 0.7 for a metal's p."}, "notes": ["Our DFT code projects the states on free atoms' orbitals, made orthogonal by Löwdin's method, and our own script averages over energy, so counts and shares are approximate.", "A shell's centre is the mean energy of the middle 80% of its filled states, over all its element's atoms, and its marks are the means around their 10% and 90% points. Its count includes its share of the bonds, so a formally empty shell has one too.", "Energies are from the Fermi level, and states are counted down to −12 eV, or −17 for Y 4d. A shell may have gaps between its marks, so its centre is a mean and needn't be a level. Weight in a distant band can pull a mark far out, and the centre too.", "Densities of states are of both spins, and are converged to about 5%, except beside narrow peaks and in dips. Those at the Fermi level are averaged over about 0.1 eV, so beside a steep edge they take in its tail.", "The rest of the states lies in shells that aren't named, such as most elements' outer s, or in no orbital, as between the atoms. Most metals' empty p shells aren't projected on, so their neighbours' counts and shares take in part of that weight.", "The d shell of Y is wide enough to take in part of the neighbours' states, so its weight in the filled states and at the Fermi level can be too high.", "These states are calculated without spin–orbit coupling, which would split Ir 5d.", "The remaining notes are on the crystal's structure and ground state.", "r²SCAN puts the magnetic metals Cr, Fe and Co too low in energy beside many of their compounds, so one that has been made can seem unstable, most of all where that element is among its competing phases."], "structure": {"cell": {"a": 11.94, "b": 8.472, "c": 6.488, "beta": 108.16}, "sites": [["Y", "4i", 0.1352, 0, 0.7474], ["Y", "4i", 0.422, 0, 0.221], ["Y", "8j", 0.151, 0.2028, 0.2497], ["Co", "2a", 0, 0, 0], ["Ir", "4i", 0.3179, 0, 0.5541]], "relaxed_in": "r²SCAN", "starting_structure": "a calculated one from the Alexandria database"}, "values": {"filled_shells": {"Y 4d": {"electrons_per_atom": 2.0, "centre_eV": -1.76, "lower_mark_eV": -3.4, "upper_mark_eV": -0.2}, "Co 3d": {"electrons_per_atom": 8.0, "centre_eV": -1.84, "lower_mark_eV": -2.2, "upper_mark_eV": -1.4}, "Ir 5d": {"electrons_per_atom": 8.1, "centre_eV": -2.92, "lower_mark_eV": -3.3, "upper_mark_eV": -2.1}}, "states_at_the_fermi_level_per_eV_per_atom": 0.87, "mean_states_per_eV_per_atom_in_ranges_from_the_fermi_level": {"−1.5 to 0 eV": 0.63, "−0.3 to 0 eV": 0.86, "0 to 0.3 eV": 0.96, "0 to 1.5 eV": 1.14}, "shares_at_the_fermi_level_percent": {"Y 4d": 76, "Ir 5d": 3, "Co 3d": 3, "the rest": 18}, "states_at_the_fermi_level_per_eV_per_atom_of_its_element": {"Y 4d": 0.9, "Co 3d": 0.28, "Ir 5d": 0.17}}, "ground_state": {"method": "r²SCAN", "program": "our DFT code", "energy_above_hull_meV_per_atom": 90, "magnetic_order": "none"}, "notes_on_the_results": {"notes": ["Within 1.5 eV of the Fermi level the density of states, per eV and atom and averaged over about 0.1 eV, is highest (1.66) at +0.55 eV. Within 1.5 eV of the Fermi level it is lowest (0.41) at −0.75 eV."]}, "run_times": {"this_property": ["Our DFT code, r²SCAN single point with density of states (11 atoms, 6×6×6 k-mesh, 1,100-point k-mesh for the density of states): 83 s on 16 vCPUs (Intel Xeon)."]}}